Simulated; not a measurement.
{"formula": "FeAuBr3Cl", "space_group": "P1", "property": "effective masses", "method": {"name": "r²SCAN+U+rVV10 without spin–orbit coupling or phonons, as the bare bands' conductivity masses, averaged over each edge's carriers at 300 K", "program": "The DFT code and BoltzTraP2 26.3.1"}, "notes": ["A carrier's mass is the harmonic mean over directions.", "The distance to the next band is the least at one k-point, among the states within 0.1 eV of the edge.", "Spin–orbit coupling on its heavy atoms can change the masses markedly.", "The moments are held in their order, which a real crystal may have lost at 300 K. Another order, even of nearly the same energy, can halve or double a heavy mass.", "Values are capped at 50 mₑ. A heavier mass is only rough, and the interpolation's noise can make it far too light.", "These masses can depend strongly on the U, and with the same U two codes differed by a quarter in one of our tests. Real carriers in such a crystal may hop as small polarons, which are left out.", "The remaining notes are on the crystal's structure and ground state.", "In our tests on five chlorides and bromides, the gap in r²SCAN with a U was up to 1.5 eV too narrow.", "r²SCAN+U+rVV10 can choose the wrong magnetic order, or give one to a crystal that really has none."], "caution": "Some of these results are doubtful; see the notes after them.", "values": {"electron_mass_mₑ": 22, "electron_masses_by_direction_mₑ": {"along [110]": 9.1, "at 6° from [1−10]": "over 50", "at 5° from the normal to the ab plane": "over 50"}, "electron_density_of_states_mass_mₑ": 16, "effective_density_of_conduction_states_at_300_K_per_cm3": 1.6e+21, "distance_to_the_next_conduction_band_of_its_spin_eV": 0.05, "hole_mass_mₑ": 1.0, "hole_masses_by_direction_mₑ": {"at 5° from [111]": 0.43, "at 10° from [1−10]": 2.7, "at 8° from [11−1]": 3.9}, "hole_density_of_states_mass_mₑ": 2.4, "effective_density_of_valence_states_at_300_K_per_cm3": 9.4e+19, "distance_to_the_next_valence_band_of_its_spin_eV": 0.43}, "structure": {"cell": {"a": 5.585, "b": 5.83, "c": 6.736, "alpha": 113.95, "beta": 112.08, "gamma": 95.07}, "sites": [["Fe", "1a", 0, 0, 0], ["Au", "1a", 0.8525, 0.3541, 0.7013], ["Br", "1a", 0.1515, 0.0783, 0.7318], ["Br", "1a", 0.342, 0.8807, 0.228], ["Br", "1a", 0.5768, 0.6542, 0.7169], ["Cl", "1a", 0.8999, 0.3293, 0.2231]], "relaxed_in": "r²SCAN+U+rVV10 (U = 2.5 eV on Fe)", "starting_structure": "a calculated one from the Open Quantum Materials Database"}, "ground_state": {"method": "r²SCAN+U+rVV10", "program": "dft", "energy_above_hull_meV_per_atom": 113, "magnetic_order": "antiferromagnetic"}, "notes_on_the_results": {"notes": ["Electrons: 9.14 mₑ along [110], 50.0 at 6° from [1−10] and 160 at 5° from the normal to the ab plane, with a harmonic mean of 22.1. Their density-of-states mass, with all bands and valleys, is 16.3 mₑ. At the edge's own wavevector, the next band of its spin lies 0.10 eV higher. Among the states within 0.1 eV of the edge, that vertical distance falls to about 0.05 eV.", "The magnetic cell is twice as large as the crystal's primitive cell. That folds the bands, so the next band can be the same one, brought from another wavevector.", "The remaining notes are on the crystal's structure and ground state.", "The crystal's relaxation moved far from the starting structure."], "on_the_method": {"known_error": "We have no test on magnets or on bands as narrow as its electrons', whose masses depend strongly on the functional and the U, and whose real carriers often hop as small polarons."}}, "run_times": {"this_property": ["r²SCAN+U+rVV10 single point with band energies, 6 runs (12 atoms, 147 k-points, spin-polarised): from 23 s (bands at 2 k-points) to 1.8 min (bands at 291 k-points) on 16 vCPUs, summing to 6.2 min.", "BoltzTraP2, band interpolation and Boltzmann transport (12 atoms, 14 bands, 581 irreducible k-points): 8 s on 4 vCPUs (Intel Xeon).", "Together these used 1.7 vCPU-hours."]}}